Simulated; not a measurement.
{"formula": "Ba2ReH7", "space_group": "Fmm2", "property": "electric field gradients and quadrupole couplings", "method": {"name": "r²SCAN", "program": "dft", "known_error": "In our tests on 74 crystals, 83 quadrupole couplings of various elements lay typically 10% from the measured ones, and within 25% four times in five, though small ones can be far off."}, "notes": ["The gradients are for atoms at rest. Vzz is the tensor's principal value of largest size. A coupling is the size of eQVzz/h, for the isotope's tabulated quadrupole moment Q (Stone, IAEA, INDC(NDS)-0833, 2021). A site's number counts its element's sites in the structure's order. The gradients are calculated with harder PAW data than usual, which can change the gradients at elements other than Re by about a tenth.", "Spin–orbit coupling is left out, which can move the gradients at and beside Re. In our tests it moved some heavy elements' by next to nothing, and Bi's in Bi₂Se₃ by over half.", "Our tests had no ²H.", "The remaining notes are on the crystal's structure and ground state.", "The gap in r²SCAN is typically 20 to 30% too narrow, by our tests.", "With spin–orbit coupling a gap in r²SCAN is usually too narrow, so it needn't be nearer the real one than the gap without."], "values": {"sites": {"Ba": {"Vzz_1e21_V_per_m2": -7.44, "asymmetry": 0.06, "isotope": "137Ba", "quadrupole_coupling_size_MHz": 42.4, "highest_NQR_line_MHz": 21.2}, "Re": {"Vzz_1e21_V_per_m2": -7.69, "asymmetry": 0.28, "Vzz_axis": "along b (towards a neighbouring H)", "isotope": "187Re", "quadrupole_coupling_size_MHz": 361, "highest_NQR_line_MHz": 107}, "H1": {"Vzz_1e21_V_per_m2": 0.88, "asymmetry": 0.22, "isotope": "2H", "quadrupole_coupling_size_MHz": 0.061, "highest_NQR_line_MHz": 0.049}, "H2": {"Vzz_1e21_V_per_m2": 0.89, "asymmetry": 0.01, "isotope": "2H", "quadrupole_coupling_size_MHz": 0.062, "highest_NQR_line_MHz": 0.046}, "H3": {"Vzz_1e21_V_per_m2": 1.29, "asymmetry": 0.13, "isotope": "2H", "quadrupole_coupling_size_MHz": 0.089, "highest_NQR_line_MHz": 0.07}, "H4": {"Vzz_1e21_V_per_m2": 0.99, "asymmetry": 0.11, "isotope": "2H", "quadrupole_coupling_size_MHz": 0.069, "highest_NQR_line_MHz": 0.053}}}, "structure": {"cell": {"a": 8.201, "b": 8.696, "c": 8.097}, "sites": [["Ba", "8b", 0.25, 0.25, 0], ["Re", "4a", 0, 0, 0.2461], ["H", "4a", 0, 0, 0.4663], ["H", "8c", 0, 0.2058, 0.2469], ["H", "8d", 0.1096, 0, 0.0698], ["H", "8d", 0.2085, 0, 0.2945]], "relaxed_in": "r²SCAN", "starting_structure": "a guess, made by putting other elements into another crystal's structure, and relaxing or resizing it with learned potentials"}, "ground_state": {"method": "r²SCAN", "program": "dft", "energy_above_hull_meV_per_atom": 0, "magnetic_order": "none"}, "notes_on_the_results": {"notes": ["By Löwdin's projections, Re's d orbitals hold 6.30 electrons, and dxy + dx²−y² − (dxz + dyz)/2 − dz² is −0.57, with z along the axis of Vzz. These counts move charge from anions to cations, so they compare only between sites with like neighbours, and to about 0.03 electron. A positive imbalance makes Vzz more positive, but uneven p orbitals, which aren't counted, often outweigh it.", "The remaining notes are on the crystal's structure and ground state.", "The crystal's relaxation began in space group Cm with 10 atoms in the primitive cell, and ended within 0.03 Å of the higher symmetry of space group Fmm2."]}, "run_times": {"this_property": ["r²SCAN single point with electric field gradients (10 atoms, 315 k-points, 800 eV cutoff): 73 s on 4 vCPUs (Intel Xeon).", "r²SCAN single point (10 atoms, 315 k-points): 39 s on 4 vCPUs (Intel Xeon).", "Together these used 7.5 vCPU-minutes."]}}